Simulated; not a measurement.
{"formula": "CeYAc2O6", "space_group": "P2_1/c", "property": "Bader charges", "method": {"name": "r²SCAN+U (U = 1 eV on Ce), with Bader's analysis of the density", "program": "our DFT code", "known_error": "In our tests on over 100 crystals, our DFT code's and VASP's mean charges of an element differed by 0.01 e in the median, and by about 0.3 e at most, in perchlorates, where our DFT code's match a calculation with all the electrons."}, "notes": ["A Bader charge is not an oxidation state: in a salt it's usually smaller, and in an alloy it also counts how the atoms share the space.", "Our own script averages the atoms' charges, and gives any maximum of the density on a bond between two like atoms of a non-metal or metalloid to those atoms.", "The values leave out spin–orbit coupling.", "The remaining notes are on the crystal's structure and ground state.", "In our tests on UO₂, CeO₂ and CeF₃, the gap in r²SCAN+U was about 1 to 3 eV too narrow (against the measured gaps in Chen and Kaltsoyannis, J. Phys. Chem. C 126, 11426, 2022; Lukens et al., Chemical Science, 2023; and Itoh et al., Journal of Luminescence, 2009).", "r²SCAN+U can choose the wrong magnetic order, or give one to a crystal that really has none."], "caution": "The crystal's structure or ground state is in some doubt; see the notes after the results.", "values": {"mean_charges_e": {"Ce": 2.06, "Y": 2.2, "Ac": 2.23, "O": -1.45}, "mean_basin_volumes_Å3": {"Ce": 17.4, "Y": 12.3, "Ac": 22.4, "O": 15.6}}, "structure": {"cell": {"a": 6.086, "b": 6.287, "c": 10.686, "beta": 124.54}, "sites": [["Ce", "2a", 0, 0, 0], ["Y", "2d", 0.5, 0, 0.5], ["Ac", "4e", 0.2645, 0.0493, 0.7486], ["O", "4e", 0.1313, 0.0589, 0.2575], ["O", "4e", 0.267, 0.691, 0.0657], ["O", "4e", 0.3813, 0.203, 0.0709]], "relaxed_in": "r²SCAN+U (U = 1 eV on Ce)", "starting_structure": "a calculated one from the Alexandria database"}, "ground_state": {"method": "r²SCAN+U", "program": "our DFT code", "energy_above_hull_meV_per_atom": 25, "magnetic_order": "ferromagnetic", "kind_of_order_is_decided_in_this_method": false}, "notes_on_the_results": {"notes": ["The remaining notes are on the crystal's structure and ground state.", "The magnetic order is undecided, since the lowest states are too close to rank with confidence."]}, "run_times": {"this_property": ["Our DFT code, r²SCAN+U single point with Bader charges (20 atoms, 108 k-points, spin-polarised): 72 s on 16 vCPUs (Intel Xeon)."]}}